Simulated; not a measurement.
{"property": "how strain changes a hop's barrier", "host": "zinc-blende GaP", "formula": "GaP", "defect": "an interstitial Mn", "symbol": "Mn_i", "method": "Plane-wave PAW DFT, in a supercell of 256 sites with one k-point away from Γ, Gaussian smearing of 0.01 eV and no symmetry, at 0 K and without vibrations, dispersion or spin–orbit coupling. The starts are the lowest form and the highest saddle of the lowest path for long-range travel that a search with elastic bands had found in r²SCAN, without strain and with an older build. r²SCAN relaxed the atoms to 0.005 eV/Å without strain, and to 0.01 at each strain of the series. The saddle, to twice those forces, came from a minimum-mode search that tested its curvature and order once but not its ends, and was mostly followed by relaxations across that mode and our own Newton steps along it. HSE06 and PBEsol each moved the atoms again, without strain. Each method has its own lattice and elastic constants, and its cutoff's middle is 570 eV in r²SCAN, 390 eV in HSE06 and 390 eV in PBEsol. Each relaxed cell was searched for lower electronic states, with an open shell's net spin held. A strained one starts from the unstrained structure and magnetic order, so another form may come lower under strain. Dipoles come from the stress less the perfect supercell's, averaged over the defect's own symmetry. Charged formation energies have Kumagai and Oba's correction, with r²SCAN's static permittivity and its slope in the strain. Their dipoles take the band edge's own slope, in place of the program's estimated offset. A barrier is a plain difference of energies.", "known_error": "This kind missed its check against measurements. The main methods missed five measured migration volumes, all small, by 93% of their mean size on average. Only one was in a host with a gap, germanium, where r²SCAN has the right sign but over twice the size. No saddle's anisotropy was checked. A migration volume can depend on the supercell's size, mostly in oxides and Ge. In r²SCAN a larger supercell changed 13 of 77 migration volumes by over 10% and 0.5 Å³, with a median of 19% among those. Ten of them were among the 32 in oxides, and two among the five in Ge.", "definitions": "Strain and stress are positive in tension. The conventional cell's a lies along x and its b in the plane of x and y, and tensors are listed as xx, yy, zz, yz, xz and xy. The elastic dipole is minus the formation energy's slope in the strain, with the atoms' chemical potentials fixed. The relaxation volume is that energy's slope in the pressure, where 1 Å³ is 6.24 meV/GPa. It's the crystal's change of volume at a fixed number of sites. An atom's listed neighbours are only its nearest, and may leave out bonds that are over about a tenth longer. A charged defect's values depend on where its electrons go, and have the Fermi level tied to the valence band's top unless they name the conduction band. Where a strain splits either edge, dipoles and slopes take its mean. The barrier is the saddle's energy over the lowest form's, which needn't lie beside it, and leaves out the defect's formation. The migration dipole is the saddle's less the mean over the lowest form's orientations, and a positive migration volume means that pressure raises the barrier. Under biaxial strain the crystal is a film on the named plane with a free face, and under uniaxial stress a bar along the named direction with free sides, both by linear elasticity. Slopes are for the printed orientation under each equivalent plane or direction. The series takes at each sign the one that lowers the energy most, as if the defect could turn, and does so for the form and the saddle separately, so it gives the easiest copy of this hop, which needn't be enough for long-range travel. The barrier's slopes hold only while a strain splits the lowest form's orientations by less than kT.", "notes": ["This charge needn't be the stable one at a given Fermi level."], "host_crystal": {"space_group": "F-43m", "a_b_c_Å": {"r²SCAN": [5.452, 5.452, 5.452], "HSE06": [5.465, 5.465, 5.465], "PBEsol": [5.438, 5.438, 5.438]}, "volume_per_atom_Å3": {"r²SCAN": 20.26, "HSE06": 20.4, "PBEsol": 20.1}, "bulk_modulus_GPa": {"r²SCAN": 88, "HSE06": 88, "PBEsol": 85}, "elastic_constants_in_r²SCAN_GPa": {"C11": 142, "C12": 61, "C44": 73}, "band_gap_eV": {"r²SCAN": 1.85, "HSE06": 2.27, "PBEsol": 1.46}, "gap_under_pressure_meV_per_GPa": {"r²SCAN": -19.1, "HSE06": -20.1, "PBEsol": -21.1}}, "lowest_form": {"charge": 2, "net_spin_μB": 5, "structure_in_r²SCAN": {"point_group_within_0.04_Å": "-43m", "in_words": "One Mn lies between the sites, with 4 P at 2.40 Å and 6 Ga at 2.84 Å. The largest moments, in μB, are 3.90 on Mn, 0.13 on P, 0.13 on P and 0.13 on P.", "nearest_atoms_Å": ["Mn 0.00 0.00 0.00", "P -1.39 -1.39 1.39", "P 1.39 1.39 1.39", "P 1.39 -1.39 -1.39", "P -1.39 1.39 -1.39", "Ga 0.00 0.00 2.84", "Ga 0.00 0.00 -2.84", "Ga 0.00 -2.84 0.00", "Ga 2.84 0.00 0.00", "Ga -2.84 0.00 0.00", "Ga 0.00 2.84 0.00"]}, "Bader_charges_and_volumes_in_r²SCAN": "Mn +0.95 e and 11.7 Å³; the perfect host's Ga +0.92 e and 14.7 Å³; the perfect host's P -0.92 e and 25.8 Å³", "elastic_dipole_eV": {"r²SCAN": [8.9, 8.9, 8.9, 0.0, 0.0, 0.0], "HSE06": [9.5, 9.5, 9.5, 0.0, 0.0, 0.0], "PBEsol": [7.3, 7.3, 7.3, 0.0, 0.0, 0.0]}, "relaxation_volume_Å3": {"r²SCAN": 16.3, "HSE06": 17.4, "PBEsol": 13.8}, "relaxation_volume_with_the_Fermi_level_at_the_conduction_band_Å3": {"r²SCAN": 10.2, "HSE06": 11.0, "PBEsol": 7.0}}, "saddle": {"charge": 2, "net_spin_μB": 5, "structure_in_r²SCAN": {"point_group_within_0.04_Å": "3m", "in_words": "One Mn lies between the sites, with 3 P at 2.35 Å and 3 Ga at 2.52 Å. The largest moments, in μB, are 3.93 on Mn, 0.14 on P, 0.14 on P and 0.14 on P.", "nearest_atoms_Å": ["Mn 0.00 0.00 0.00", "P -0.67 -2.15 0.67", "P 2.15 0.67 0.67", "P -0.67 0.67 -2.15", "Ga -2.26 -0.79 -0.79", "Ga 0.79 2.26 -0.79", "Ga 0.79 -0.79 2.26"]}, "Bader_charges_and_volumes_in_r²SCAN": "Mn +0.90 e and 12.4 Å³", "elastic_dipole_eV": {"r²SCAN": [11.0, 11.0, 11.0, -1.0, 1.0, 1.0], "HSE06": [11.4, 11.4, 11.4, -1.4, 1.4, 1.4], "PBEsol": [9.6, 9.6, 9.6, -0.6, 0.6, 0.6]}, "relaxation_volume_Å3": {"r²SCAN": 20.0, "HSE06": 20.8, "PBEsol": 18.1}, "relaxation_volume_with_the_Fermi_level_at_the_conduction_band_Å3": {"r²SCAN": 13.9, "HSE06": 14.3, "PBEsol": 11.3}}, "hop": {"largest_moves_between_its_ends": "Mn by (-1.4, 1.4, 1.4) Å", "barrier_eV": {"r²SCAN": 0.92, "HSE06": 0.96, "PBEsol": 0.92}, "migration_dipole_eV": {"r²SCAN": [2.0, 2.0, 2.0, -1.0, 1.0, 1.0], "HSE06": [1.8, 1.8, 1.8, -1.4, 1.4, 1.4], "PBEsol": [2.3, 2.3, 2.3, -0.6, 0.6, 0.6]}, "migration_volume_Å3": {"r²SCAN": 3.7, "HSE06": 3.3, "PBEsol": 4.3}, "slopes_of_the_barrier": {"meV_per_%_of_biaxial_strain": {"(0 0 1), (0 1 0), (1 0 0)": {"r²SCAN": -24, "HSE06": -21, "PBEsol": -25}}, "meV_per_%_of_strain_under_uniaxial_stress": {"[1 1 0], [0 1 -1], [1 0 1]": {"r²SCAN": -22, "HSE06": -24, "PBEsol": -19}, "[1 -1 0], [1 0 -1], [0 1 1]": {"r²SCAN": -1, "HSE06": 4, "PBEsol": -6}}}, "classical_rates_with_an_assumed_prefactor_of_1e13_per_s": {"at_400_°C": {"log10_of_hops_per_s": {"r²SCAN": 6.1, "HSE06": 5.8, "PBEsol": 6.1}, "factor_at_1_GPa_of_pressure": {"r²SCAN": 0.67, "HSE06": 0.7, "PBEsol": 0.63}, "range_of_the_methods_in_decades": 0.3}}}, "agreement_of_the_methods": "Each of the defect's volumes and slopes has 3 methods. Of the 7 that aren't close to zero, they agree on every sign, and their range is a median 21% of the largest size.", "series_in_r²SCAN": {"hydrostatic_pressure": {"volume_change_%": [-1.5, 0.0, 1.5], "pressure_GPa": [1.36, 0.0, -1.27], "lowest_form": {"mean_distance_from_Mn_to_its_4_nearest_P_Å": [2.395, 2.404, 2.413]}, "saddle": {"mean_distance_from_Mn_to_its_3_nearest_P_Å": [2.342, 2.352, 2.363]}, "barrier_eV": [0.952, 0.921, 0.891]}, "biaxial_strain_on_(0 0 1)_unless_another_is_named": {"strain_%": [-2.0, -1.0, 0.0, 1.0, 2.0], "stress_GPa": [-3.24, -1.56, 0.0, 1.46, 2.82], "volume_change_per_unit_strain": 1.15, "lowest_form": {"mean_distance_from_Mn_to_its_4_nearest_P_Å": [2.39, 2.397, 2.404, 2.411, 2.418]}, "saddle": {"mean_distance_from_Mn_to_its_3_nearest_P_Å": [2.336, 2.346, 2.352, 2.359, 2.368]}, "barrier_eV": [0.964, 0.943, 0.921, 0.896, 0.87]}, "uniaxial_stress_along_[1 1 0]_unless_another_is_named": {"strain_%": [-1.0, 0.0, 1.0], "stress_GPa": [-1.52, 0.0, 1.45], "volume_change_per_unit_strain": 0.56, "lowest_form": {"mean_distance_from_Mn_to_its_4_nearest_P_Å": [2.401, 2.404, 2.407]}, "saddle": {"direction": ["[1 -1 0]", null, "[1 1 0]"], "mean_distance_from_Mn_to_its_3_nearest_P_Å": [2.351, 2.352, 2.358]}, "barrier_eV": [0.921, 0.921, 0.899]}}, "run_times": ["r²SCAN relaxation and search for lower states of the perfect supercell, in the DFT code (256 atoms): 223 s on 32 vCPUs (AMD EPYC).", "r²SCAN relaxation and search for lower states, in the DFT code (257 atoms): 699 s on 32 vCPUs (Intel Xeon).", "r²SCAN relaxations and searches for lower states under strain of the perfect supercell, in the DFT code, 4 runs (256 atoms): 277 to 584 s each on 32 vCPUs (AMD EPYC).", "r²SCAN relaxations and searches for lower states under strain, in the DFT code (257 atoms): 2,864 s on 32 vCPUs (Intel Xeon).", "r²SCAN saddle search and search for lower states, in the DFT code (257 atoms): 1,910 s on 32 vCPUs (Intel Xeon).", "r²SCAN saddle searches and searches for lower states under strain, in the DFT code (257 atoms): 3,935 s on 32 vCPUs (Intel Xeon).", "HSE06 relaxation and search for lower states of the perfect supercell, in the DFT code (256 atoms): 56 s on one H200.", "HSE06 relaxation and search for lower states, in the DFT code (257 atoms): 65 s on one H100.", "HSE06 saddle search and search for lower states, in the DFT code (257 atoms): 83 s on one H100.", "PBEsol relaxation and search for lower states of the perfect supercell, in the DFT code (256 atoms): 196 s on 16 vCPUs (AMD EPYC).", "PBEsol relaxation and search for lower states, in the DFT code (257 atoms): 2,260 s on 16 vCPUs (Intel Xeon).", "PBEsol saddle search and search for lower states, in the DFT code (257 atoms): 345 s on 16 vCPUs (AMD EPYC)."]}